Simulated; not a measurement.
{"formula": "Cu2NiGeO4", "space_group": "P2/m", "property": "phonon spectrum", "method": {"name": "harmonic phonons by finite displacements in r²SCAN+U", "program": "The DFT code for the forces and phonopy 4.13 for the interpolation, with our own scripts for the force constants and sums", "known_error": "In our tests of r²SCAN on magnetic insulators, mostly with a U, the highest optical frequency at Γ, without any longitudinal shift, was typically 1% from the measured one and at worst 35% (17 crystals), and the entropy, which lacks the spins' part, up to 22% too low (4)."}, "notes": ["The force constants are from frozen waves at 12 distinct wavevectors, on a superlattice that is at least 10 Å across.", "The LO–TO splitting is from Born charges and ε∞ found by perturbation theory with PBEsol+U, on the crystal as relaxed in PBEsol+U, with a U of 6.2 eV on Ni, so the longitudinal modes and the highest frequency are less sure than the rest.", "The optical frequencies at Γ are without the shift of the longitudinal modes.", "The sums over the modes are given whether or not the crystal survives to each temperature, and leave out anharmonicity, thermal expansion and the spins' part.", "An instability between the calculated wavevectors could be missed, as could a weak one to a uniform strain.", "The Debye temperature is that of a Debye spectrum with the same mean frequency, and can lie far from the usual one, which rests on the sound waves.", "The dispersion's lines are in the reciprocal axes of the conventional cell, and run from Γ up to the wave that doubles the primitive cell. A point with * is interpolated, which is least sure for the lowest branches, and can make a real mode imaginary. At ζ = 0 the longitudinal modes have their shift for that direction.", "Wavevectors q are in the reciprocal axes of the conventional cell.", "The remaining notes are on the crystal's structure and ground state.", "r²SCAN binds monovalent Cu in oxides too weakly against divalent Cu and the metal, by about 0.1 eV for each Cu atom in our test against measurement. So it makes Cu₂O unstable against CuO and Cu, though the real one is stable.", "In our tests on oxides of divalent Mn or Ni, the gap in r²SCAN with a U was mostly too narrow, by up to 1.8 eV.", "r²SCAN+U can choose the wrong magnetic order, or give one to a crystal that really has none."], "values": {"has_imaginary_modes": false, "highest_frequency_cm-1": 774, "optical_frequencies_at_gamma_cm-1": [76, 108, 131, 135, 187, 200, 239, 361, 368, 376, 381, 387, 400, 451, 480, 536, 551, 612, 647, 715, 738], "highest_longitudinal_frequency_at_gamma_cm-1": 742, "frequencies_at_zone_boundary_cm-1": {"q = (0, 0, 1/2)": [52, 55, 84, 101, 104, 109, 189, 197, 219, 251, 262, 353, 381, 395, 413, 413, 440, 466, 511, 566, 648, 679, 723, 774], "q = (1/2, 0, 0)": [77, 82, 89, 97, 125, 138, 149, 175, 229, 253, 295, 337, 347, 396, 412, 441, 459, 498, 557, 582, 625, 653, 701, 740], "q = (1/2, 1/2, 1/2)": [78, 85, 100, 110, 162, 182, 197, 225, 226, 247, 356, 364, 390, 408, 443, 480, 495, 499, 507, 562, 614, 654, 689, 725], "q = (1/2, 0, 1/2)": [85, 94, 100, 102, 137, 157, 166, 173, 238, 253, 284, 312, 352, 406, 422, 429, 450, 483, 542, 578, 630, 646, 707, 756], "q = (0, 1/2, 1/2)": [85, 91, 93, 110, 186, 189, 210, 233, 256, 262, 310, 363, 385, 426, 462, 468, 493, 495, 525, 549, 616, 658, 687, 723], "q = (1/2, 1/2, 0)": [85, 96, 97, 109, 177, 189, 202, 224, 225, 232, 338, 378, 379, 429, 437, 447, 485, 525, 531, 543, 653, 665, 680, 692], "q = (0, 1/2, 0)": [87, 94, 100, 105, 150, 165, 207, 244, 269, 284, 287, 354, 391, 444, 453, 465, 499, 505, 528, 542, 656, 661, 679, 690]}, "dispersion_cm-1": {"(ζ, 0, 0)": {"ζ = 0": [0, 0, 0, 77, 108, 131, 136, 187, 200, 240, 364, 375, 376, 381, 387, 400, 480, 503, 551, 555, 612, 660, 720, 738], "ζ = 1/8*": [26, 30, 51, 79, 107, 132, 139, 184, 197, 242, 359, 367, 369, 386, 388, 408, 478, 502, 550, 561, 612, 660, 717, 739], "ζ = 1/4*": [51, 57, 77, 93, 105, 136, 154, 177, 191, 250, 340, 354, 358, 391, 397, 421, 472, 501, 552, 572, 614, 660, 710, 740], "ζ = 3/8*": [70, 78, 81, 102, 112, 143, 152, 181, 201, 257, 311, 342, 350, 395, 408, 434, 464, 499, 555, 580, 620, 657, 704, 740], "ζ = 1/2": [77, 82, 89, 97, 125, 138, 149, 175, 229, 253, 295, 337, 347, 396, 412, 441, 459, 498, 557, 582, 625, 653, 701, 740]}, "(0, ζ, 0)": {"ζ = 0": [0, 0, 0, 76, 108, 131, 135, 187, 206, 239, 361, 368, 376, 381, 387, 451, 476, 525, 536, 551, 612, 647, 715, 738], "ζ = 1/8*": [33, 50, 76, 79, 106, 140, 152, 188, 230, 234, 348, 355, 385, 389, 404, 454, 476, 525, 534, 555, 617, 647, 710, 732], "ζ = 1/4": [71, 80, 91, 97, 102, 160, 192, 215, 224, 283, 317, 337, 394, 399, 431, 472, 476, 522, 529, 555, 633, 648, 700, 718], "ζ = 3/8*": [84, 95, 101, 103, 119, 181, 197, 227, 267, 281, 310, 334, 392, 423, 448, 475, 492, 510, 527, 548, 651, 652, 687, 701], "ζ = 1/2": [87, 94, 100, 105, 150, 165, 207, 244, 269, 284, 287, 354, 391, 444, 453, 465, 499, 505, 528, 542, 656, 661, 679, 690]}, "(0, 0, ζ)": {"ζ = 0": [0, 0, 0, 76, 108, 131, 135, 187, 200, 239, 363, 369, 376, 381, 387, 400, 451, 480, 537, 551, 612, 708, 738, 742], "ζ = 1/8*": [16, 17, 66, 79, 107, 128, 132, 188, 199, 237, 358, 365, 379, 385, 386, 401, 450, 478, 532, 553, 617, 704, 733, 751], "ζ = 1/4*": [32, 34, 81, 104, 119, 122, 133, 192, 198, 231, 336, 359, 382, 388, 396, 405, 447, 474, 523, 559, 628, 695, 728, 762], "ζ = 3/8*": [46, 48, 83, 102, 109, 113, 178, 198, 210, 224, 301, 355, 381, 393, 407, 410, 443, 468, 514, 564, 641, 685, 724, 771], "ζ = 1/2": [52, 55, 84, 101, 104, 109, 189, 197, 219, 251, 262, 353, 381, 395, 413, 413, 440, 466, 511, 566, 648, 679, 723, 774]}}, "density_of_states": {"bin_width_cm-1": 40, "percent_of_modes": [0, 2, 16, 4, 8, 7, 5, 3, 5, 6, 8, 7, 5, 6, 2, 3, 5, 5, 3, 0]}, "mean_frequency_cm-1": 361, "mean_frequency_by_element_cm-1": {"Cu": 165, "Ni": 247, "Ge": 275, "O": 508}, "debye_temperature_of_the_mean_frequency_K": 692, "widest_gap_cm-1": 17, "branch_groups": [{"branches": 20, "range_cm-1": [0, 592], "kinetic_energy_percent": {"O": 42, "Cu": 29, "Ni": 15, "Ge": 15}}, {"branches": 4, "range_cm-1": [609, 774], "kinetic_energy_percent": {"O": 92}}], "zero_point_energy_meV_per_atom": 67.1, "vibrational_free_energy_meV_per_atom": {"50 K": 67, "100 K": 65, "200 K": 56, "298 K": 39, "600 K": -49, "1000 K": -220}, "vibrational_entropy_J_per_K_mol_atoms": {"50 K": 1.5, "100 K": 5.3, "200 K": 13.1, "298 K": 19.9, "600 K": 34.8, "1000 K": 46.9}, "isochoric_heat_capacity_J_per_K_mol_atoms": {"50 K": 3.4, "100 K": 7.9, "200 K": 14.9, "298 K": 18.9, "600 K": 23.1, "1000 K": 24.2}, "isochoric_specific_heat_at_298_K_J_per_g_K": 0.469, "mean_on_site_force_constant_N_per_m": {"Cu": 168, "Ni": 245, "Ge": 396, "O": 264}, "rms_displacement_along_one_axis_at_298_K_Å": {"Cu": 0.099, "Ni": 0.065, "Ge": 0.058, "O": 0.068}, "rms_displacement_along_one_axis_at_0_K_Å": {"Cu": 0.047, "Ni": 0.037, "Ge": 0.033, "O": 0.05}, "rms_displacement_by_axis_at_298_K_Å": {"Cu": {"a": 0.115, "b": 0.113, "c": 0.067}, "Ni": {"a": 0.058, "b": 0.062, "c": 0.071}, "Ge": {"a": 0.057, "b": 0.056, "c": 0.061}, "O": {"a": 0.07, "b": 0.071, "c": 0.065}}}, "structure": {"cell": {"a": 5.168, "b": 2.938, "c": 5.985, "beta": 108.31}, "sites": [["Cu", "1a", 0, 0, 0], ["Cu", "1e", 0.5, 0.5, 0], ["Ni", "1f", 0, 0.5, 0.5], ["Ge", "1g", 0.5, 0, 0.5], ["O", "2m", 0.1328, 0, 0.3251], ["O", "2n", 0.4137, 0.5, 0.6767]], "relaxed_in": "r²SCAN+U (U = 2.4 eV on Ni)", "starting_structure": "a guess, made by putting other elements into another crystal's structure, and relaxing or resizing it with learned potentials"}, "ground_state": {"method": "r²SCAN+U", "program": "dft", "energy_above_hull_meV_per_atom": 6, "magnetic_order": "antiferromagnetic"}, "notes_on_the_results": {"notes": ["The zone's boundary is listed only where a wave doubles the cell. The softest mode there has 39% of its kinetic energy on Ge, 31% on Ni and 30% on O, and moves the atoms mostly along b.", "The forces are those of its calculated antiferromagnetic order at 0 K."]}, "run_times": {"this_property": ["r²SCAN+U single point, 104 runs (spin-polarised): from 14 s (16 atoms, 192 k-points) to 7.0 min (64 atoms, 48 k-points) on 16 vCPUs, summing to 2.6 h.", "PBEsol+U single point (16 atoms, 60 k-points, spin-polarised): 21 s on 4 vCPUs (Intel Xeon).", "PBEsol+U single point, 2 runs (16 atoms, spin-polarised): 12 s (216 k-points) and 23 s (240 k-points) on 16 vCPUs.", "PBEsol+U relaxation (16 atoms, 100 k-points, spin-polarised, 5 steps): 13 s on 16 vCPUs (AMD EPYC).", "PBEsol+U single point with band energies, 2 runs (16 atoms, 216 k-points, spin-polarised): 18 s (bands at 21 k-points) and 19 s (bands at 217 k-points) on 16 vCPUs (AMD EPYC).", "PBEsol+U DFPT permittivity and Born charges with their ground state (16 atoms, 140 k-points, further k-points of its own for the field's response, spin-polarised): 65 s on 16 vCPUs (AMD EPYC).", "phonopy, phonon spectrum and thermal properties from given force constants (8 atoms): 3 s on 4 vCPUs (AMD EPYC).", "phonopy, phonon density of states from given force constants (8 atoms): 2 s on 4 vCPUs (AMD EPYC).", "phonopy, phonon dispersion from given force constants (8 atoms): 2 s on 4 vCPUs (AMD EPYC).", "Together these used 43 vCPU-hours."]}}